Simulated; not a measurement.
{"formula": "BaLaTe4", "space_group": "C2/m", "property": "relaxed structure and formation energy", "method": {"name": "r²SCAN+rVV10", "program": "dft", "known_error": "On compounds with a large volume per atom in our tests, it missed measured formation enthalpies by 0.06 eV per atom and volumes by 1.7% on average. Its competing phases and elements may have used one too. Put on one zero, their energies agreed within 0.13 meV per atom in nine of ten, but about one magnetic run in fifty ended in another state."}, "notes": ["A learned potential took the relaxation's first steps, and DFT finished it. No distortion of lower symmetry was looked for, except any that an order of spins or orbitals brings, so the crystal may be unstable against one.", "The values with spin–orbit coupling rest on a further run, with no atom moved. All the others leave it out.", "The hull is built from a list of measured and predicted phases of these elements, in the same method. Most of those were relaxed by a learned potential and then loosely by DFT, which in a few left the potential's cell as it was.", "The states at the Fermi level are averaged over about 0.1 eV.", "A label such as Te1 counts that element's sites, in the structure's order.", "The formation energy is relative to bcc Ba, double hcp La and trigonal Te.", "Our list of phases has no other structure of this formula, so none was compared."], "values": {"formation_energy_eV_per_atom": -1.504, "energy_above_hull_meV_per_atom": 36, "cohesive_energy_eV_per_atom": 4.25, "band_gap_eV": 0.0, "states_at_fermi_level_per_eV_per_atom": 0.36, "unenhanced_sommerfeld_coefficient_mJ_per_K2_per_mol_of_atoms": 0.85, "density_g_per_cm3": 6.05, "volume_Å3_per_atom": 35.99, "magnetic_order": "none", "formation_energy_with_spin_orbit_eV_per_atom": -1.504, "band_gap_with_spin_orbit_eV": 0.0, "states_at_fermi_level_with_spin_orbit_per_eV_per_atom": 0.37, "dimensions_of_bonding": 3, "is_polar": false, "nearest_neighbours_Å": {"Te–Te": 2.77, "La–Te": 3.23, "Ba–Te": 3.42}, "neighbours": {"Ba": "9 Te at 3.42 to 3.73 Å", "La": "8 Te at 3.23 to 3.36 Å", "Te1": "1 Te at 2.77 Å, 2 La at 3.29 Å and 2 Ba at 3.57 and 3.73 Å", "Te2": "2 La at 3.23 and 3.27 Å and 3 Ba (2 at 3.42 and 1 at 3.53 Å)", "Te3": "2 Te at 3.08 and 3.19 Å, 2 La at 3.34 and 3.36 Å and 2 Ba at 3.64 and 3.69 Å"}, "lowest_mixture_of_other_formulas": [{"formula": "LaTe3", "space_group": "Cmcm", "share_of_atoms": 0.667, "formation_energy_eV_per_atom": -1.253, "structure_is_from": "the Materials Project"}, {"formula": "BaTe", "space_group": "Fm-3m", "share_of_atoms": 0.333, "formation_energy_eV_per_atom": -2.114, "structure_is_from": "the Materials Project"}], "energy_above_that_mixture_meV_per_atom": 36}, "structure": {"cell": {"a": 16.134, "b": 6.27, "c": 10.82, "beta": 127.89}, "sites": [["Ba", "4i", 0.1022, 0, 0.3054], ["La", "4i", 0.3686, 0, 0.241], ["Te", "4i", 0.0973, 0, 0.6458], ["Te", "4i", 0.379, 0, 0.5522], ["Te", "8j", 0.1369, 0.2544, 0.0378]], "relaxed_in": "r²SCAN+rVV10", "before_relaxation": {"source": "a calculated one, made by putting other elements into a structure from the Materials Project or the Crystallography Open Database and relaxing it with the learned potential PET-OMat", "space_group": "C2/m", "cell": {"a": 16.691, "b": 6.311, "c": 10.911, "beta": 128.99}, "sites": [["Ba", "4i", 0.1006, 0, 0.3033], ["La", "4i", 0.3662, 0, 0.2333], ["Te", "4i", 0.0958, 0, 0.6485], ["Te", "4i", 0.382, 0, 0.5498], ["Te", "8j", 0.1402, 0.2516, 0.0427]]}}, "notes_on_the_results": {"notes": ["Through its 9 Te, Ba shares faces with 1 Ba and 3 La, edges with 3 Ba and 3 La, and corners with 2 Ba and 3 La. Through its 8 Te, La shares faces with 3 Ba, edges with 3 Ba and 3 La, and corners with 3 Ba and 2 La.", "No lower state came from starting with parallel spins."]}, "run_times": {"relaxation_and_ground_state": ["The learned potential PET-MAD, first guess at the structure, which DFT may not use (12 atoms): 12 s on 4 vCPUs (Intel Xeon).", "r²SCAN+rVV10 single point, 4 runs (12 atoms): from 14 s (80 k-points, light settings) to 56 s (80 k-points, spin-polarised, light settings) on 4 vCPUs, summing to 2.1 min.", "r²SCAN+rVV10 relaxation (12 atoms, 96 k-points, 8 steps): 61 s on 4 vCPUs (Intel Xeon 6975P-C).", "r²SCAN+rVV10 relaxation (12 atoms, 240 k-points, 6 steps): 43 s on 16 vCPUs (AMD EPYC).", "r²SCAN+rVV10 single point with band energies (12 atoms, 108 k-points, bands at 157 k-points): 23 s on 16 vCPUs (AMD EPYC).", "r²SCAN+rVV10 single point with density of states (12 atoms, 45 k-points, 360-point k-mesh for the density of states): 17 s on 16 vCPUs (AMD EPYC).", "r²SCAN+rVV10+SOC single point with density of states (12 atoms, 45 k-points, 360-point k-mesh for the density of states): 70 s on 16 vCPUs (AMD EPYC).", "Together these used 54 vCPU-minutes."]}}